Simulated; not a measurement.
{"material": "amorphous Ge₃₅Sb₂₁Se₄₄", "nominal_atomic_percent": {"Ge": 35.0, "Sb": 21.0, "Se": 44.0}, "how_its_cells_were_made": "A learned potential (a NEP) cooled 6 melts of about 100 atoms (starting temperature 1200 K) at 0.7 K/ps, under 0.3 GPa, and another, PET-MAD, annealed them. VASP, in r²SCAN+rVV10 without spin, then relaxed each glass's atoms and volume at 0 K. The melts were cooled under a load, which was chosen to bring six trial glasses near their measured densities. So fast a quench leaves more disorder than a real glass has, and the composition may really crystallise or unmix.", "cell": "Number 3 of 6. One cell's values scatter about the glass's.", "atoms_in_the_cell": {"Ge": 34, "Sb": 20, "Se": 43}, "structure": {"method": "A learned potential's quench, last relaxed in r²SCAN+rVV10 by our DFT code.", "cubic_cell_side_angstrom": 14.007, "positions_angstrom": {"Ge": [[7.37, 4.78, 9.74], [12.63, 10.98, 1.19], [3.66, 3.5, 4.16], [1.84, 4.84, 1.02], [1.28, 7.93, 13.0], [4.66, 1.63, 11.48], [11.64, 3.44, 1.96], [9.61, 9.12, 13.24], [7.67, 7.11, 12.85], [12.61, 5.33, 11.69], [13.95, 1.76, 13.86], [5.02, 11.07, 7.72], [9.42, 3.86, 6.64], [0.94, 11.42, 0.68], [8.03, 11.59, 9.63], [12.07, 9.67, 13.19], [11.23, 3.91, 8.61], [11.91, 6.99, 5.24], [0.31, 11.9, 4.27], [5.01, 6.77, 5.94], [8.1, 7.18, 4.49], [5.71, 2.99, 1.21], [7.92, 8.97, 2.67], [5.51, 0.39, 9.41], [7.63, 2.67, 2.92], [2.25, 2.52, 14.0], [10.04, 6.0, 1.37], [6.01, 1.96, 7.42], [5.86, 3.48, 12.68], [6.85, 9.63, 10.64], [5.79, 2.03, 4.8], [9.8, 3.62, 12.53], [6.63, 12.66, 3.18], [6.85, 10.19, 0.72]], "Sb": [[11.56, 13.28, 6.88], [4.7, 8.92, 9.25], [1.53, 12.42, 12.3], [12.49, 10.01, 3.67], [11.04, 13.17, 1.14], [1.24, 3.94, 8.99], [6.63, 7.14, 8.1], [2.65, 5.55, 5.57], [13.53, 10.68, 11.14], [0.45, 1.66, 5.78], [9.09, 0.29, 5.76], [2.09, 7.77, 3.8], [0.07, 6.18, 7.51], [11.27, 10.48, 7.35], [3.7, 10.88, 5.39], [1.51, 12.9, 6.41], [1.99, 8.89, 6.54], [4.02, 0.9, 1.13], [13.45, 0.3, 11.71], [0.18, 10.78, 7.89]], "Se": [[2.28, 9.39, 0.58], [8.54, 8.09, 10.18], [7.6, 5.97, 1.14], [1.15, 8.69, 10.76], [8.44, 1.77, 7.86], [9.72, 2.59, 0.64], [13.4, 7.52, 3.24], [13.23, 2.42, 8.5], [13.07, 4.02, 13.98], [3.92, 12.66, 9.18], [10.6, 2.32, 5.08], [7.5, 13.66, 10.59], [8.28, 11.06, 3.93], [5.78, 5.65, 11.54], [5.3, 3.89, 8.62], [7.32, 11.63, 7.35], [12.87, 4.75, 5.73], [8.64, 11.37, 13.67], [5.01, 13.85, 13.0], [4.97, 8.65, 4.39], [4.26, 4.76, 2.09], [12.15, 13.18, 4.33], [2.49, 2.47, 7.23], [6.6, 5.38, 4.74], [11.37, 2.84, 10.93], [11.88, 6.21, 9.07], [2.35, 2.19, 11.57], [7.85, 0.33, 2.08], [1.78, 2.15, 3.5], [11.19, 13.33, 12.55], [12.93, 0.95, 1.85], [8.48, 8.2, 6.61], [10.45, 11.43, 9.73], [13.02, 7.47, 13.61], [1.84, 12.58, 2.55], [7.84, 2.68, 11.59], [10.0, 5.83, 4.0], [5.74, 9.11, 12.88], [5.14, 11.49, 1.71], [10.2, 5.94, 12.32], [2.47, 5.92, 12.86], [10.14, 8.57, 1.69], [5.27, 13.67, 4.9]]}}, "density": {"method": "The volume that VASP's r²SCAN+rVV10 gave after the learned potential's quench.", "known_error": "It was about 4% under the measured density in 32 chalcogenide glasses and films.", "g_per_cm3": 5.01}, "thermal_conductivity": {"method": "Calculated by the harmonic theory of Allen and Feldman, in r²SCAN+rVV10 without spin, by our plane-wave PAW DFT code. That relaxed the cell's atoms again at its volume, to 0.003 eV/Å, and found its force constants by perturbation theory, at 300 eV and Γ. They were interpolated to 4×4×4 wavevectors, with the long-ranged forces of the Born charges. A mode's diffusivity sums its couplings to the others by the heat flux, and we gave that sum's delta function a Gaussian's standard deviation of 0.4 meV, which is four spacings of the lower half of the modes. The modes have Bose–Einstein statistics, and the structure is frozen at every temperature. Anharmonicity, the long free paths of sound waves, any electrons' heat and a film's interfaces are left out.", "known_error": "It usually reads low, and it failed its check on changes. For about 35 chalcogenide glasses and films at room temperature, it gave a median of about 0.75 of the measured value, and 0.6 to 1.15 for eight in ten. Most bulk selenides read about 0.7, as did Ge₂Sb₂Te₅, the best-measured film, while one laboratory's films and two Te-rich glasses mostly read high. It followed the changes among bulk Ge–Ga–Se glasses, but among like tellurides it did worse than assuming none. Other temperatures are unchecked, and many such glasses soften or crystallise below 600 K.", "at_300_k_w_per_m_k": 0.177, "along_x_y_and_z_at_300_k_w_per_m_k": [0.16, 0.19, 0.181], "by_temperature_w_per_m_k": {"100 K": 0.161, "150 K": 0.17, "200 K": 0.174, "250 K": 0.176, "300 K": 0.177, "400 K": 0.178, "500 K": 0.178, "600 K": 0.179}}, "dielectric_response": {"method": "Perturbation theory in r²SCAN+rVV10 by our DFT code, on one shifted k-point, with the ions' part from the harmonic modes at Γ. One soft mode can dominate that part in a cell.", "known_error": "These weren't checked against measurements, and defect levels in a quenched cell's gap can inflate them. In 99 chalcogenide cells the electronic constant was a median 6% above that of a method in VASP, and the static one 9%. In this cell, the program warned that the k-points may be too few for this response.", "electronic_dielectric_constant": 13.2, "static_dielectric_constant": 27.1, "mean_born_charges_e": {"Ge": 1.98, "Sb": 1.12, "Se": -2.08}}, "run_times": ["r²SCAN+rVV10 relaxation, perturbation theory with a field and Allen–Feldman sums in our DFT code (97 atoms): 817 s on 16 vCPUs (AMD EPYC)."]}